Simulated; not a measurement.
{"formula": "RbNa2AuO2", "space_group": "Pnnm", "property": "phonon spectrum", "method": {"name": "harmonic phonons by finite displacements in r²SCAN", "program": "The DFT code for the forces and phonopy 4.13 for the interpolation, with our own scripts for the force constants and sums", "known_error": "In our tests of r²SCAN on insulators without moments, the highest optical frequency at Γ, without any longitudinal shift, was typically 1.3% from the measured one (91 crystals) and the entropy at 298 K 1.2% (62), with nine in ten within about 6 and 4%, but one soft polar mode was 30% too low."}, "notes": ["The force constants are from frozen waves at 8 distinct wavevectors, on a superlattice that is at least 8 Å across.", "The LO–TO splitting is from Born charges and ε∞ found by perturbation theory with r²SCAN.", "The optical frequencies at Γ are without the shift of the longitudinal modes.", "On a superlattice under 10 Å across the displacements may be off by 5% or more, since it has few of the long waves on which they rest.", "The sums over the modes are given whether or not the crystal survives to each temperature, and leave out anharmonicity and thermal expansion.", "An instability between the calculated wavevectors could be missed, as could a weak one to a uniform strain.", "The Debye temperature is that of a Debye spectrum with the same mean frequency, and can lie far from the usual one, which rests on the sound waves.", "The dispersion's lines are in the reciprocal axes of the conventional cell, and run from Γ up to the wave that doubles the primitive cell. A point with * is interpolated, which is least sure for the lowest branches, and can make a real mode imaginary. At ζ = 0 the longitudinal modes have their shift for that direction. On a superlattice under 10 Å across, a low mode with * can be off by half or more, as one was in our test of HfVGe.", "Wavevectors q are in the reciprocal axes of the conventional cell.", "The values leave out spin–orbit coupling.", "The remaining notes are on the crystal's structure and ground state.", "In our tests on compounds of Rh, Ir, Pd, Pt or Au with oxygen or a halogen, the gap in r²SCAN was typically 30 to 50% narrower than HSE06's, which may itself be too wide.", "With spin–orbit coupling a gap in r²SCAN is usually too narrow, so it needn't be nearer the real one than the gap without."], "values": {"has_imaginary_modes": false, "highest_frequency_cm-1": 624, "optical_frequencies_at_gamma_cm-1": [40, 54, 56, 61, 81, 84, 87, 102, 102, 103, 109, 135, 154, 155, 158, 161, 164, 181, 185, 217, 246, 260, 277, 283, 299, 311, 311, 339, 339, 543, 580, 590, 610], "highest_longitudinal_frequency_at_gamma_cm-1": 624, "frequencies_at_zone_boundary_cm-1": {"q = (1/2, 0, 1/2)": [27, 27, 52, 52, 69, 69, 80, 80, 90, 90, 102, 102, 105, 105, 132, 132, 164, 164, 189, 189, 241, 241, 253, 253, 263, 263, 276, 276, 310, 310, 336, 336, 552, 552, 592, 592], "q = (0, 0, 1/2)": [31, 31, 68, 68, 72, 72, 76, 76, 95, 95, 96, 96, 136, 136, 144, 144, 165, 165, 205, 205, 217, 217, 224, 224, 261, 261, 277, 277, 303, 303, 351, 351, 553, 553, 589, 589], "q = (0, 1/2, 0)": [36, 36, 36, 36, 44, 44, 65, 65, 84, 84, 105, 105, 125, 125, 126, 126, 166, 166, 174, 174, 177, 177, 229, 229, 273, 273, 301, 301, 311, 311, 339, 339, 586, 586, 612, 612], "q = (1/2, 1/2, 1/2)": [42, 42, 46, 46, 71, 71, 78, 78, 94, 94, 96, 96, 105, 105, 132, 132, 171, 171, 182, 182, 238, 238, 256, 256, 261, 261, 276, 276, 309, 309, 336, 336, 553, 553, 592, 592], "q = (1/2, 0, 0)": [44, 44, 52, 52, 56, 56, 72, 72, 76, 76, 94, 94, 127, 127, 129, 129, 145, 145, 170, 170, 184, 184, 211, 211, 274, 274, 304, 304, 309, 309, 341, 341, 567, 567, 608, 608], "q = (0, 1/2, 1/2)": [46, 46, 53, 53, 73, 73, 85, 85, 92, 92, 92, 92, 136, 136, 145, 145, 165, 165, 205, 205, 211, 211, 230, 230, 261, 261, 277, 277, 307, 307, 347, 347, 554, 554, 589, 589], "q = (1/2, 1/2, 0)": [50, 50, 51, 51, 60, 60, 72, 72, 75, 75, 92, 92, 129, 129, 132, 132, 142, 142, 169, 169, 180, 180, 217, 217, 272, 272, 304, 304, 309, 309, 341, 341, 567, 567, 604, 604]}, "dispersion_cm-1": {"(ζ, 0, 0)": {"ζ = 0": [0, 0, 0, 40, 54, 61, 63, 81, 83, 87, 102, 102, 103, 117, 147, 154, 155, 158, 161, 164, 181, 189, 217, 246, 260, 277, 299, 310, 311, 311, 339, 339, 543, 590, 610, 624], "ζ = 1/4*": [31, 34, 36, 49, 52, 61, 64, 76, 77, 83, 99, 102, 109, 118, 132, 145, 145, 160, 169, 178, 179, 193, 196, 234, 262, 280, 301, 310, 310, 310, 340, 340, 550, 583, 606, 619], "ζ = 1/2": [44, 44, 52, 52, 56, 56, 72, 72, 76, 76, 94, 94, 127, 127, 129, 129, 145, 145, 170, 170, 184, 184, 211, 211, 274, 274, 304, 304, 309, 309, 341, 341, 567, 567, 608, 608]}, "(0, ζ, 0)": {"ζ = 0": [0, 0, 0, 54, 56, 57, 61, 81, 87, 91, 102, 102, 103, 109, 135, 154, 155, 161, 164, 173, 181, 185, 217, 246, 260, 283, 299, 301, 311, 311, 339, 339, 580, 590, 610, 614], "ζ = 1/4*": [18, 21, 21, 52, 52, 53, 57, 78, 82, 86, 103, 107, 110, 115, 132, 141, 163, 165, 166, 174, 179, 182, 220, 239, 265, 280, 300, 301, 311, 311, 339, 339, 582, 589, 611, 613], "ζ = 1/2": [36, 36, 36, 36, 44, 44, 65, 65, 84, 84, 105, 105, 125, 125, 126, 126, 166, 166, 174, 174, 177, 177, 229, 229, 273, 273, 301, 301, 311, 311, 339, 339, 586, 586, 612, 612]}, "(0, 0, ζ)": {"ζ = 0": [0, 0, 0, 40, 54, 56, 61, 81, 83, 99, 102, 102, 103, 109, 135, 154, 158, 158, 161, 164, 181, 185, 217, 246, 260, 277, 283, 299, 311, 311, 339, 385, 543, 580, 590, 610], "ζ = 1/4*": [36, 36, 42, 43, 61, 67, 67, 84, 91, 91, 96, 106, 123, 132, 148, 151, 154, 159, 187, 189, 193, 200, 218, 240, 256, 273, 273, 279, 306, 315, 340, 376, 545, 569, 590, 597], "ζ = 1/2": [31, 31, 68, 68, 72, 72, 76, 76, 95, 95, 96, 96, 136, 136, 144, 144, 165, 165, 205, 205, 217, 217, 224, 224, 261, 261, 277, 277, 303, 303, 351, 351, 553, 553, 589, 589]}}, "density_of_states": {"bin_width_cm-1": 40, "percent_of_modes": [4, 18, 13, 10, 12, 8, 9, 9, 5, 0, 0, 0, 0, 3, 6, 2]}, "mean_frequency_cm-1": 212, "mean_frequency_by_element_cm-1": {"Rb": 81, "Na": 197, "Au": 94, "O": 351}, "debye_temperature_of_the_mean_frequency_K": 406, "widest_gap_cm-1": 158, "branch_groups": [{"branches": 30, "range_cm-1": [0, 316], "kinetic_energy_percent": {"Na": 38, "O": 22, "Rb": 20, "Au": 19}}, {"branches": 2, "range_cm-1": [336, 385], "kinetic_energy_percent": {"O": 79, "Na": 20}}, {"branches": 4, "range_cm-1": [543, 624], "kinetic_energy_percent": {"O": 94}}], "zero_point_energy_meV_per_atom": 39.4, "vibrational_free_energy_meV_per_atom": {"50 K": 38, "100 K": 34, "200 K": 14, "298 K": -15, "600 K": -147, "1000 K": -380}, "vibrational_entropy_J_per_K_mol_atoms": {"50 K": 5.1, "100 K": 12.6, "200 K": 24.6, "298 K": 33.1, "600 K": 49.4, "1000 K": 61.9}, "isochoric_heat_capacity_J_per_K_mol_atoms": {"50 K": 7.8, "100 K": 14.2, "200 K": 20.0, "298 K": 22.2, "600 K": 24.2, "1000 K": 24.6}, "isochoric_specific_heat_at_298_K_J_per_g_K": 0.37, "mean_on_site_force_constant_N_per_m": {"Rb": 39, "Na": 60, "Au": 211, "O": 144}, "rms_displacement_along_one_axis_at_298_K_Å": {"Rb": 0.154, "Na": 0.137, "Au": 0.11, "O": 0.128}, "rms_displacement_along_one_axis_at_0_K_Å": {"Rb": 0.054, "Na": 0.068, "Au": 0.037, "O": 0.066}, "rms_displacement_by_axis_at_298_K_Å": {"Rb": {"a": 0.13, "b": 0.198, "c": 0.123}, "Na": {"a": 0.142, "b": 0.146, "c": 0.123}, "Au": {"a": 0.102, "b": 0.125, "c": 0.101}, "O": {"a": 0.125, "b": 0.142, "c": 0.115}}}, "structure": {"cell": {"a": 5.631, "b": 9.89, "c": 4.046}, "sites": [["Rb", "2a", 0, 0, 0], ["Na", "4g", 0.4334, 0.2267, 0], ["Au", "2c", 0, 0.5, 0], ["O", "4g", 0.2249, 0.658, 0]], "relaxed_in": "r²SCAN", "starting_structure": "a measured one from the Crystallography Open Database"}, "ground_state": {"method": "r²SCAN", "program": "dft", "energy_above_hull_meV_per_atom": 0, "magnetic_order": "none"}, "notes_on_the_results": {"notes": ["The zone's boundary is listed only where a wave doubles the cell. The softest mode there has 44% of its kinetic energy on Au and 44% on Rb. Rb moves furthest."]}, "run_times": {"this_property": ["r²SCAN single point, 17 runs (12 atoms, 96 k-points): 15 to 25 s each on 4 vCPUs (AMD EPYC), summing to 6.4 min.", "r²SCAN single point, 39 runs (24 atoms, 48 k-points): 12 to 20 s each on 16 vCPUs (AMD EPYC), summing to 10 min.", "r²SCAN DFPT permittivity and Born charges with their ground state (12 atoms, 60 k-points, further k-points of its own for the field's response): 17 s on 16 vCPUs (AMD EPYC).", "phonopy, phonon spectrum and thermal properties from given force constants (12 atoms): 2 s on 4 vCPUs (AMD EPYC).", "phonopy, phonon density of states from given force constants (12 atoms): 2 s on 4 vCPUs (AMD EPYC).", "phonopy, phonon dispersion from given force constants (12 atoms): 2 s on 4 vCPUs (AMD EPYC).", "Together these used 3.3 vCPU-hours."]}}